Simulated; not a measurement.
{"material": "amorphous SiO₂/largely crystalline HfO₂ with an oxide layer of 75% Li and 25% Na", "family": "dipole layers between amorphous silica and largely crystalline hafnia", "design": {"dopant": "Li", "codopant": "Na", "share": 25}, "added_cations_1e14_per_cm2": {"Li": 5.44, "Na": 1.81}, "method": "Learned potentials made this structure. NEP89 quenched the two films, and PET-MAD relaxed them, and then, with every mass set to 25 u, melted the middle of the stack at 5000 K, held it at 3200 K for 4.5 ps, cooled it to 1400 K in 9 ps and then to 100 K, and relaxed it. r²SCAN at 500 eV (PAW, Γ point, dipole correction) then relaxed it for up to 12 steps, towards 0.12 eV/Å. Atoms tagged 0 stayed where the potentials put them, and those tagged 2 moved as one body. The undoped stacks' and crystalline oxides' values were calculated beforehand in the DFT code, with the same PAW files. A threshold shift is the vacuum step of a blank, which is the same stack with a layer of HfO₂, less this stack's.", "check_against_measurements": "This method missed its check: for six elements, differences between mean shifts were 0.32 V off, where 0.25 was allowed and predicting no change gives 0.44. That supports a large change's direction, and not its size. The other quantities are unchecked. No measured shift was compared for Li. No measured shift was compared for Na.", "limits": "There is no silicon channel, gate metal or fixed charge, and the layer was put at the interface by hand. The potentials have no explicit long-range electrostatics. PET-MAD's energies favour large dipoles more than r²SCAN's do, so it probably exaggerates differences between layers. The slab's free faces can set its gap. The melt's height is fixed by an assumed volume for each oxide, which the added thickness mostly repeats.", "note": "This is one small glass. Its step scatters from glass to glass by 0.6 to 1.2 V, depending on the layer, so only the mean of many is a prediction. A state's shares are as the DFT code divides it among the atoms, and another division would give other shares.", "zero_of_the_shifts": "The blank only adds HfO₂ to HfO₂, which should shift nothing, yet its vacuum step lies 0.26 ± 0.05 V from that of the stack with no layer, for an unknown cause. So the zero of these shifts is unsure by about that much, and those from the blank were mostly more negative than the measured ones.", "threshold_shift_of_all_cells_V": {"mean": -1.028, "standard_error": 0.078, "cells": 127, "mean_from_the_stack_with_no_layer": -0.762}, "r2SCAN": {"vacuum_step_hafnia_less_silica_eV": -0.369, "slab_gap_eV": 4.265, "highest_filled_state_shares": {"Si": 0.0, "O": 0.96, "Hf": 0.04, "Li": 0.0, "Na": 0.0}, "lowest_empty_state_shares": {"Si": 0.01, "O": 0.38, "Hf": 0.61, "Li": 0.01, "Na": 0.0}, "threshold_shift_V": -1.104, "largest_force_left_eV_per_angstrom": 0.116, "dopants": {"Li": {"effective_coordination_number": 2.84, "oxygen_bond_angstrom": 1.929, "share_of_its_oxygens_on_Si": 0.47, "share_of_its_oxygens_on_Hf": 0.71}, "Na": {"effective_coordination_number": 4.23, "oxygen_bond_angstrom": 2.421, "share_of_its_oxygens_on_Si": 0.56, "share_of_its_oxygens_on_Hf": 0.78}}, "Si_O_Si_bridges": 38, "oxygens_on_one_Si": 20, "O_O_bonds": 0}, "structure_from_the_learned_potentials": {"cell_angstrom": [10.5, 10.5, 28.0], "elements": "Si Si O O O O O Si O O Si O O O Si O O O Si O O Si Si O O O O Si O O O O Si O Si O Si O Si O O O O O Si O Si Si Si O O Si Si O O O O O O Si O O O O O Si O Si Si O Si O O O O Hf O Hf Hf Hf O O O O O O Hf Hf Hf O O O Hf Hf Hf O O O O O Hf O O O O Hf Hf O O Hf O Hf O O O Hf Hf O O O Hf Hf O O Hf O Hf Hf O Hf O Hf O O O O O O O O O O O O Li Li O O Na O Li Li Li Na O Li", "tags": "000111010100000011001001000110110001111011011111100000000101101100010110222122122112112112122112112122221111222212121212121111222122111111112222111111111111", "positions_angstrom": [[7.484, 8.54, 6.36], [7.099, 0.85, 6.348], [1.597, 6.34, 6.017], [6.876, 0.877, 12.366], [1.918, 4.237, 12.845], [10.281, 3.134, 11.55], [4.735, 9.194, 9.026], [2.207, 8.881, 11.92], [6.748, 2.186, 5.482], [2.363, 10.313, 12.652], [2.865, 2.581, 6.485], [6.34, 3.605, 7.592], [8.898, 7.745, 6.406], [1.711, 3.65, 6.048], [1.023, 4.974, 6.659], [5.766, 0.5, 7.248], [9.014, 7.271, 10.531], [7.408, 3.835, 16.862], [5.43, 6.338, 6.123], [4.28, 2.982, 5.845], [5.393, 2.432, 10.609], [6.027, 9.98, 8.498], [9.657, 0.68, 8.178], [9.553, 4.066, 15.113], [5.428, 6.012, 7.738], [2.886, 7.628, 7.974], [1.308, 4.886, 8.261], [4.769, 2.113, 16.023], [8.686, 8.108, 13.46], [9.919, 5.189, 6.467], [6.616, 0.19, 9.83], [0.364, 6.736, 14.176], [6.574, 5.019, 8.375], [10.076, 2.051, 8.973], [5.82, 3.424, 6.052], [1.885, 3.349, 10.363], [6.715, 1.466, 10.907], [6.257, 1.446, 16.189], [10.289, 8.114, 13.528], [6.456, 7.503, 5.694], [3.912, 4.519, 9.505], [9.353, 4.581, 9.649], [7.07, 8.876, 7.908], [0.623, 8.438, 12.128], [5.1, 4.028, 10.526], [6.404, 4.824, 9.952], [8.306, 4.805, 15.899], [4.073, 7.799, 13.873], [1.051, 4.203, 11.488], [3.097, 2.569, 8.084], [2.08, 8.963, 5.888], [1.762, 10.338, 6.719], [2.645, 7.499, 6.37], [8.332, 1.097, 7.368], [2.472, 10.2, 8.162], [7.482, 9.965, 5.548], [10.321, 6.966, 8.418], [2.378, 8.863, 10.312], [4.007, 6.961, 5.68], [9.926, 6.12, 9.935], [5.648, 8.156, 13.64], [2.395, 1.121, 5.964], [9.49, 10.014, 9.261], [0.686, 5.694, 10.942], [0.201, 0.15, 7.048], [9.241, 6.435, 7.297], [7.943, 5.784, 7.988], [9.405, 3.017, 10.116], [3.154, 8.936, 8.896], [7.969, 2.41, 10.458], [2.519, 3.865, 8.975], [5.884, 4.93, 5.396], [5.552, 4.178, 20.588], [5.554, 7.679, 20.581], [8.079, 0.685, 20.782], [7.107, 7.54, 14.88], [8.076, 7.683, 20.779], [4.295, 0.678, 22.165], [0.582, 0.926, 18.509], [9.545, 4.181, 22.177], [2.825, 7.675, 20.772], [9.182, 5.847, 16.811], [1.646, 5.827, 18.988], [0.304, 0.691, 20.584], [5.927, 7.273, 16.469], [8.958, 1.137, 15.502], [4.296, 4.176, 22.171], [0.119, 2.416, 15.604], [2.22, 0.016, 14.779], [5.585, 2.43, 22.545], [1.255, 1.717, 14.154], [0.301, 4.179, 20.594], [9.545, 7.682, 22.166], [0.501, 5.895, 15.922], [5.956, 4.197, 18.418], [3.146, 2.424, 22.6], [6.623, 9.356, 18.889], [1.836, 2.51, 18.866], [0.337, 9.433, 22.528], [3.848, 8.214, 18.049], [1.713, 9.429, 21.061], [0.303, 7.677, 20.583], [2.829, 0.682, 20.775], [3.146, 9.426, 22.586], [6.861, 5.961, 18.922], [8.013, 1.681, 17.332], [3.752, 4.473, 13.614], [4.786, 4.558, 12.012], [8.395, 5.937, 22.599], [9.548, 0.682, 22.169], [5.556, 0.689, 20.586], [1.709, 2.429, 21.074], [0.303, 7.913, 16.993], [5.584, 9.43, 22.533], [3.681, 0.972, 15.695], [6.961, 5.931, 21.07], [9.774, 9.58, 16.304], [8.076, 4.182, 20.791], [4.412, 2.958, 17.411], [3.146, 5.931, 22.597], [1.991, 7.7, 18.23], [6.964, 9.433, 21.069], [0.316, 9.354, 14.512], [1.446, 3.968, 16.305], [5.714, 7.71, 18.407], [8.042, 8.87, 15.989], [4.294, 7.676, 22.16], [1.709, 5.926, 21.073], [8.398, 9.432, 22.597], [2.589, 4.284, 17.984], [0.335, 5.933, 22.545], [6.961, 2.432, 21.076], [1.494, 9.593, 18.908], [6.839, 2.35, 18.902], [2.298, 6.301, 16.678], [3.276, 8.767, 14.871], [7.431, 5.585, 14.811], [4.331, 5.333, 18.154], [9.214, 0.07, 18.017], [3.276, 7.792, 12.448], [8.397, 2.431, 22.604], [5.585, 5.93, 22.537], [0.337, 2.428, 22.548], [2.825, 4.178, 20.788], [4.131, 6.58, 16.368], [1.288, 1.477, 12.321], [9.881, 2.468, 17.595], [0.987, 0.515, 16.5], [9.193, 6.973, 18.786], [4.638, 3.207, 14.8], [8.568, 8.448, 9.098], [10.296, 8.833, 10.418], [7.326, 1.083, 14.188], [7.183, 9.065, 11.922], [4.012, 6.242, 14.411], [5.556, 0.454, 18.791]]}, "structure_after_r2SCAN": {"cell_angstrom": [10.5, 10.5, 28.0], "elements": "Si Si O O O O O Si O O Si O O O Si O O O Si O O Si Si O O O O Si O O O O Si O Si O Si O Si O O O O O Si O Si Si Si O O Si Si O O O O O O Si O O O O O Si O Si Si O Si O O O O Hf O Hf Hf Hf O O O O O O Hf Hf Hf O O O Hf Hf Hf O O O O O Hf O O O O Hf Hf O O Hf O Hf O O O Hf Hf O O O Hf Hf O O Hf O Hf Hf O Hf O Hf O O O O O O O O O O O O Li Li O O Na O Li Li Li Na O Li", "tags": "000111010100000011001001000110110001111011011111100000000101101100010110222122122112112112122112112122221111222212121212121111222122111111112222111111111111", "positions_angstrom": [[7.484, 8.54, 6.36], [7.099, 0.85, 6.348], [1.597, 6.34, 6.017], [6.827, 0.899, 12.339], [1.882, 4.276, 12.84], [10.269, 3.138, 11.529], [4.735, 9.194, 9.026], [2.148, 8.904, 11.887], [6.748, 2.186, 5.482], [2.282, 10.346, 12.595], [2.865, 2.581, 6.485], [6.34, 3.605, 7.592], [8.898, 7.745, 6.406], [1.711, 3.65, 6.048], [1.023, 4.974, 6.659], [5.766, 0.5, 7.248], [8.992, 7.269, 10.507], [7.3, 3.878, 16.786], [5.43, 6.338, 6.123], [4.28, 2.982, 5.845], [5.384, 2.456, 10.563], [6.027, 9.98, 8.498], [9.657, 0.68, 8.178], [9.445, 4.119, 15.058], [5.428, 6.012, 7.738], [2.886, 7.628, 7.974], [1.308, 4.886, 8.261], [4.659, 2.152, 15.968], [8.615, 8.108, 13.396], [9.919, 5.189, 6.467], [6.614, 0.207, 9.812], [0.302, 6.762, 14.119], [6.574, 5.019, 8.375], [10.076, 2.051, 8.973], [5.82, 3.424, 6.052], [1.886, 3.359, 10.364], [6.692, 1.49, 10.884], [6.143, 1.481, 16.112], [10.215, 8.133, 13.47], [6.456, 7.503, 5.694], [3.904, 4.537, 9.483], [9.342, 4.58, 9.63], [7.07, 8.876, 7.908], [0.57, 8.447, 12.081], [5.086, 4.051, 10.514], [6.397, 4.842, 9.95], [8.18, 4.857, 15.817], [4.004, 7.864, 13.839], [1.034, 4.213, 11.479], [3.097, 2.569, 8.084], [2.08, 8.963, 5.888], [1.762, 10.338, 6.719], [2.645, 7.499, 6.37], [8.332, 1.097, 7.368], [2.472, 10.2, 8.162], [7.482, 9.965, 5.548], [10.321, 6.966, 8.418], [2.343, 8.867, 10.282], [4.007, 6.961, 5.68], [9.91, 6.12, 9.928], [5.569, 8.251, 13.599], [2.395, 1.121, 5.964], [9.473, 10.006, 9.242], [0.669, 5.697, 10.919], [0.201, 0.15, 7.048], [9.241, 6.435, 7.297], [7.943, 5.784, 7.988], [9.394, 3.022, 10.106], [3.154, 8.936, 8.896], [7.96, 2.415, 10.439], [2.516, 3.866, 8.974], [5.884, 4.93, 5.396], [5.38, 4.22, 20.508], [5.382, 7.72, 20.502], [7.907, 0.726, 20.702], [7.006, 7.573, 14.822], [7.904, 7.724, 20.699], [4.123, 0.72, 22.086], [0.458, 0.959, 18.439], [9.373, 4.222, 22.098], [2.653, 7.717, 20.693], [9.021, 5.94, 16.709], [1.5, 5.859, 18.907], [0.133, 0.733, 20.504], [5.828, 7.318, 16.402], [8.844, 1.197, 15.434], [4.125, 4.218, 22.091], [0.008, 2.464, 15.544], [2.106, 0.065, 14.73], [5.413, 2.472, 22.465], [1.132, 1.746, 14.083], [0.129, 4.22, 20.514], [9.373, 7.723, 22.086], [0.384, 5.938, 15.874], [5.836, 4.241, 18.341], [2.974, 2.466, 22.52], [6.476, 9.411, 18.801], [1.7, 2.548, 18.793], [0.165, 9.475, 22.448], [3.713, 8.238, 17.962], [1.542, 9.471, 20.981], [0.131, 7.719, 20.504], [2.657, 0.723, 20.695], [2.974, 9.468, 22.506], [6.722, 6.008, 18.847], [7.902, 1.726, 17.264], [3.707, 4.54, 13.592], [4.75, 4.574, 11.992], [8.224, 5.978, 22.519], [9.377, 0.724, 22.089], [5.384, 0.73, 20.506], [1.537, 2.47, 20.994], [0.175, 7.949, 16.915], [5.413, 9.471, 22.453], [3.57, 1.024, 15.622], [6.789, 5.972, 20.991], [9.655, 9.621, 16.225], [7.905, 4.223, 20.711], [4.293, 2.988, 17.348], [2.975, 5.973, 22.517], [1.859, 7.738, 18.163], [6.792, 9.475, 20.99], [0.207, 9.392, 14.444], [1.33, 4.004, 16.254], [5.58, 7.761, 18.336], [7.926, 8.93, 15.906], [4.122, 7.717, 22.081], [1.537, 5.967, 20.993], [8.226, 9.474, 22.517], [2.46, 4.32, 17.934], [0.164, 5.975, 22.465], [6.789, 2.474, 20.996], [1.353, 9.628, 18.83], [6.701, 2.382, 18.82], [2.182, 6.349, 16.607], [3.171, 8.817, 14.821], [7.291, 5.61, 14.717], [4.205, 5.369, 18.09], [9.099, 0.113, 17.937], [3.224, 7.823, 12.408], [8.225, 2.473, 22.525], [5.413, 5.972, 22.458], [0.165, 2.47, 22.468], [2.654, 4.219, 20.708], [4.001, 6.663, 16.336], [1.193, 1.461, 12.266], [9.762, 2.514, 17.526], [0.883, 0.553, 16.43], [9.032, 7.04, 18.698], [4.559, 3.254, 14.749], [8.532, 8.454, 9.116], [10.3, 8.816, 10.375], [7.19, 1.126, 14.194], [7.13, 9.11, 11.92], [3.972, 6.307, 14.375], [5.443, 0.533, 18.708]]}, "run_times": ["melt and quench of 2 cells with the learned potential PET-MAD, 64 runs (156 atoms): 2,222 to 4,991 s each on 4 vCPUs (AMD EPYC, Intel Xeon).", "r²SCAN relaxation, 127 runs (156 atoms): 95 to 758 s each on 16 vCPUs (AMD EPYC, Intel Xeon).", "HSE06 single point, 4 runs (156 atoms): 324 to 595 s each on 16 vCPUs (AMD EPYC, Intel Xeon)."]}